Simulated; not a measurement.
{"formula": "C10H18Cu2N4O10", "space_group": "P-1", "property": "effective masses", "method": {"name": "r²SCAN+rVV10 without spin–orbit coupling or phonons, as the bare bands' conductivity masses, averaged over each edge's carriers at 300 K", "program": "The DFT code and BoltzTraP2 26.3.1", "known_error": "We have no test on magnets or on bands as narrow as its electrons' and holes', whose masses depend strongly on the functional, and whose real carriers often hop as small polarons."}, "notes": ["A carrier's mass is the harmonic mean over directions.", "The distance to the next band is the least at one k-point, among the states within 0.1 eV of the edge.", "A density-of-states mass is that of one band with both spins which would hold as many carriers.", "The moments are held in their order, which a real crystal may have lost at 300 K. Another order, even of nearly the same energy, can halve or double a heavy mass.", "Values are capped at 50 mₑ. A heavier mass is only rough, and the interpolation's noise can make it far too light.", "Coordinates of k are in the reciprocal axes of the conventional cell.", "The remaining notes are on the crystal's structure and ground state.", "r²SCAN binds monovalent Cu in oxides too weakly against divalent Cu and the metal, by about 0.1 eV for each Cu atom in our test against measurement. So it makes Cu₂O unstable against CuO and Cu, though the real one is stable.", "Without a U, the gap in r²SCAN+rVV10 of a compound with moments on an open d shell can be several times too narrow.", "r²SCAN+rVV10 can choose the wrong magnetic order, or give one to a crystal that really has none."], "caution": "Some of these results are doubtful; see the notes after them.", "structure": {"cell": {"a": 7.155, "b": 7.398, "c": 7.615, "alpha": 89.85, "beta": 77.56, "gamma": 81.79}, "sites": [["N", "2i", 0.0285, 0.2723, 0.1826], ["N", "2i", 0.382, 0.6568, 0.8007], ["H", "2i", -0.0376, 0.2915, 0.3154], ["H", "2i", 0.082, 0.3891, 0.1419], ["H", "2i", 0.1406, 0.1674, 0.1645], ["H", "2i", 0.1512, 0.6153, 0.3798], ["H", "2i", 0.1807, 0.0276, 0.4223], ["H", "2i", 0.1982, 0.4809, 0.5256], ["H", "2i", 0.3861, 0.6733, 0.6671], ["H", "2i", 0.385, 0.5199, 0.8235], ["H", "2i", 0.5043, 0.6901, 0.8322], ["Cu", "2i", 0.1545, 0.7974, 0.9605], ["C", "2i", 0.1571, 0.1885, 0.7374], ["C", "2i", 0.3214, 0.0183, 0.4559], ["C", "2i", 0.339, 0.0963, 0.6163], ["C", "2i", 0.4545, 0.8364, 0.1676], ["C", "2i", 0.4804, 0.9223, 0.3379], ["O", "2i", 0.0811, 0.3429, 0.7016], ["O", "2i", 0.0829, 0.0923, 0.8643], ["O", "2i", 0.241, 0.586, 0.4586], ["O", "2i", 0.2918, 0.8916, 0.1273], ["O", "2i", 0.4135, 0.278, 0.9185]], "relaxed_in": "r²SCAN+rVV10", "starting_structure": "a measured one from the Crystallography Open Database"}, "values": {"electron_mass_mₑ": 21, "electron_masses_by_direction_mₑ": {"at 19° from [10−1]": 12, "at 8° from [101]": 20, "at 9° from b": "over 50"}, "electron_mass_within_layers_mₑ": 16, "electron_density_of_states_mass_mₑ": 10, "effective_density_of_conduction_states_at_300_K_per_cm3": 8.4e+20, "conduction_bottom_at": "near k = (0.33, 0.1, −0.42)", "distance_to_the_next_conduction_band_of_its_spin_eV": 0.0, "distance_to_the_conduction_bottom_of_the_other_spin_eV": 0.8, "hole_mass_mₑ": 9.4, "hole_masses_by_direction_mₑ": {"at 17° from [10−1]": 4.0, "at 15° from [101]": 17, "at 8° from the normal to the ac plane": "over 50"}, "hole_mass_within_layers_mₑ": 6.6, "hole_density_of_states_mass_mₑ": 6.9, "effective_density_of_valence_states_at_300_K_per_cm3": 4.6e+20, "valence_top_at": "zone-boundary point k = (0, 0, 0.5)", "distance_to_the_next_valence_band_of_its_spin_eV": 0.01, "distance_to_the_valence_top_of_the_other_spin_eV": 0.45}, "ground_state": {"method": "r²SCAN+rVV10", "program": "dft", "energy_above_hull_meV_per_atom": 117, "magnetic_order": "ferromagnetic", "kind_of_order_is_decided_in_this_method": false}, "notes_on_the_results": {"notes": ["Electrons, whose edge lies at a point near k = (0.33, 0.1, −0.42): 11.9 mₑ at 19° from [10−1], 20.1 at 8° from [101] and 82 at 9° from b, with a harmonic mean of 20.6. Within the layers the mass runs from 12.7 mₑ at 11° from [10−1] to 20.1 at 7° from [101], with a harmonic mean of 15.6. Their density-of-states mass, that of one band with both spins which would hold as many carriers as all their valleys do, is 10.4 mₑ. At the edge's own wavevector, the next band of its spin lies 0.08 eV higher. Among the states within 0.1 eV of the edge, that vertical distance falls to zero. The other spin's edge lies about 0.80 eV higher.", "Holes, whose edge lies at the zone-boundary point k = (0, 0, 0.5): 4.05 mₑ at 17° from [10−1], 16.9 at 15° from [101] and 84 at 8° from the normal to the ac plane, with a harmonic mean of 9.43. Within the layers the mass runs from 4.06 mₑ at 17° from [10−1] to 17.1 at 13° from [101], with a harmonic mean of 6.57. Their density-of-states mass, that of one band with both spins which would hold as many carriers as all their valleys do, is 6.94 mₑ. At the edge's own wavevector, the next band of its spin lies 0.18 eV lower. Among the states within 0.1 eV of the edge, that vertical distance falls to about 0.01 eV. The other spin's edge lies about 0.45 eV lower.", "HSE06 puts the conduction bottom at Γ, so the electrons' masses may differ from these.", "The gap of these bands, 1.75 eV, is well under HSE06's, 3.89, but HSE06 can overstate the gaps of such compounds, so either may be the nearer.", "The remaining notes are on the crystal's structure and ground state.", "The magnetic order is undecided, since the lowest states are too close to rank with confidence.", "The gap depends on the order: in r²SCAN+rVV10 and on the same k-points, another state, with opposed spins and no net moment, has a gap that is 0.09 eV wider."]}, "run_times": {"this_property": ["r²SCAN+rVV10 single point with band energies, 6 runs (44 atoms, 120 k-points, spin-polarised): from 33 s (bands at 1 k-point) to 79 s (bands at 320 k-points) on 16 vCPUs (AMD EPYC), summing to 6.0 min.", "BoltzTraP2, band interpolation and Boltzmann transport (44 atoms, 5 bands, 390 irreducible k-points): 5 s on 4 vCPUs (Intel Xeon).", "Together these used 96 vCPU-minutes."]}}